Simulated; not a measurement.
{"formula": "MgAlON", "space_group": "Pca2_1", "property": "shifts of the vibrations at Γ with pressure", "method": {"name": "harmonic modes at Γ, from force constants by perturbation theory in r²SCAN, in cells with 2% less and more volume, with the shape and atoms relaxed", "program": "The DFT code, with our own scripts for the modes and their slopes", "known_error": "In our tests on 14 insulators without moments, half of 62 measured slopes, all under 10 cm⁻¹ per GPa, were met within 0.4, and nine in ten within 1.1."}, "notes": ["A Grüneisen parameter is −d ln ν/d ln V, and a slope is that times the frequency over the bulk modulus, both at zero pressure and 0 K.", "Polar modes are taken at their transverse frequencies.", "In our tests, two codes' Grüneisen parameters differed by up to 0.15 for lines above 170 cm⁻¹, and mostly by up to 0.4 for those from 90 to 150, and none under 90 was compared.", "The remaining notes are on the crystal's structure and ground state.", "The gap in r²SCAN is typically 20 to 30% too narrow, by our tests."], "structure": {"cell": {"a": 5.525, "b": 6.355, "c": 5.062}, "sites": [["Mg", "4a", 0.0829, 0.1343, 0], ["Al", "4a", 0.0867, 0.6143, 0.0067], ["O", "4a", 0.067, 0.1382, 0.6016], ["N", "4a", 0.0975, 0.6105, 0.6374]], "relaxed_in": "r²SCAN", "starting_structure": "a calculated one from the Open Quantum Materials Database"}, "values": {"highest_mode_slope_cm-1_per_GPa": 5.0, "highest_mode_gruneisen_parameter": 1.04, "least_gruneisen_parameter_of_modes_from_50_cm-1": -0.72, "modes": [{"frequency_cm-1": 181, "symmetry": "B1", "allowed_in": "Raman and infrared", "gruneisen_parameter": -0.72, "slope_cm-1_per_GPa": -0.8, "kinetic_energy_and_motion": "Mg 43%, Al 22%, O 21%"}, {"frequency_cm-1": 204, "symmetry": "A2", "allowed_in": "Raman", "gruneisen_parameter": -0.24, "slope_cm-1_per_GPa": -0.3, "kinetic_energy_and_motion": "Mg 45%, Al 22%, O 17%"}, {"frequency_cm-1": 210, "symmetry": "A1", "allowed_in": "Raman and infrared", "gruneisen_parameter": -0.14, "slope_cm-1_per_GPa": -0.2, "kinetic_energy_and_motion": "Mg 43%, Al 24%, O 22%"}, {"frequency_cm-1": 253, "symmetry": "B2", "allowed_in": "Raman and infrared", "gruneisen_parameter": 0.3, "slope_cm-1_per_GPa": 0.5, "kinetic_energy_and_motion": "Mg 61%, O 18%, Al 16%"}, {"frequency_cm-1": 258, "symmetry": "A1", "allowed_in": "Raman and infrared", "gruneisen_parameter": 0.4, "slope_cm-1_per_GPa": 0.6, "kinetic_energy_and_motion": "Mg 46%, Al 32%"}, {"frequency_cm-1": 270, "symmetry": "A2", "allowed_in": "Raman", "gruneisen_parameter": 0.37, "slope_cm-1_per_GPa": 0.6, "kinetic_energy_and_motion": "Mg 57%, Al 19%, O 18%"}, {"frequency_cm-1": 272, "symmetry": "A2", "allowed_in": "Raman", "gruneisen_parameter": 0.29, "slope_cm-1_per_GPa": 0.5, "kinetic_energy_and_motion": "Mg 47%, O 23%, Al 23%"}, {"frequency_cm-1": 280, "symmetry": "B1", "allowed_in": "Raman and infrared", "gruneisen_parameter": 0.27, "slope_cm-1_per_GPa": 0.5, "kinetic_energy_and_motion": "Al 39%, Mg 36%, N 17%"}, {"frequency_cm-1": 299, "symmetry": "A1", "allowed_in": "Raman and infrared", "gruneisen_parameter": 0.08, "slope_cm-1_per_GPa": 0.1, "kinetic_energy_and_motion": "Mg 58%, Al 17%, N 15%"}, {"frequency_cm-1": 347, "symmetry": "B2", "allowed_in": "Raman and infrared", "gruneisen_parameter": 1.04, "slope_cm-1_per_GPa": 2.2, "kinetic_energy_and_motion": "Mg 63%"}, {"frequency_cm-1": 363, "symmetry": "B1", "allowed_in": "Raman and infrared", "gruneisen_parameter": 0.71, "slope_cm-1_per_GPa": 1.6, "kinetic_energy_and_motion": "Mg 75%, Al 17%"}, {"frequency_cm-1": 367, "symmetry": "A1", "allowed_in": "Raman and infrared", "gruneisen_parameter": 0.81, "slope_cm-1_per_GPa": 1.8, "kinetic_energy_and_motion": "Al 45%, Mg 34%"}, {"frequency_cm-1": 377, "symmetry": "B2", "allowed_in": "Raman and infrared", "gruneisen_parameter": 0.68, "slope_cm-1_per_GPa": 1.6, "kinetic_energy_and_motion": "Mg 41%, Al 37%"}, {"frequency_cm-1": 380, "symmetry": "A2", "allowed_in": "Raman", "gruneisen_parameter": 0.89, "slope_cm-1_per_GPa": 2.1, "kinetic_energy_and_motion": "Al 50%, Mg 32%"}, {"frequency_cm-1": 394, "symmetry": "B2", "allowed_in": "Raman and infrared", "gruneisen_parameter": 0.74, "slope_cm-1_per_GPa": 1.8, "kinetic_energy_and_motion": "Al 47%, Mg 28%"}, {"frequency_cm-1": 401, "symmetry": "A1", "allowed_in": "Raman and infrared", "gruneisen_parameter": 0.73, "slope_cm-1_per_GPa": 1.8, "kinetic_energy_and_motion": "Al 54%, O 22%"}, {"frequency_cm-1": 424, "symmetry": "A2", "allowed_in": "Raman", "gruneisen_parameter": 0.81, "slope_cm-1_per_GPa": 2.1, "kinetic_energy_and_motion": "O 35%, Al 33%, Mg 26%"}, {"frequency_cm-1": 434, "symmetry": "B1", "allowed_in": "Raman and infrared", "gruneisen_parameter": 1.18, "slope_cm-1_per_GPa": 3.2, "kinetic_energy_and_motion": "Mg 42%, O 27%, Al 27%"}, {"frequency_cm-1": 448, "symmetry": "A1", "allowed_in": "Raman and infrared", "gruneisen_parameter": 1.82, "slope_cm-1_per_GPa": 5.1, "kinetic_energy_and_motion": "O 65%, Mg 27%"}, {"frequency_cm-1": 466, "symmetry": "B2", "allowed_in": "Raman and infrared", "gruneisen_parameter": 1.44, "slope_cm-1_per_GPa": 4.2, "kinetic_energy_and_motion": "O 58%, Al 23%, Mg 15%"}, {"frequency_cm-1": 468, "symmetry": "A2", "allowed_in": "Raman", "gruneisen_parameter": 1.34, "slope_cm-1_per_GPa": 3.9, "kinetic_energy_and_motion": "Mg 34%, O 31%, Al 29%"}, {"frequency_cm-1": 473, "symmetry": "B1", "allowed_in": "Raman and infrared", "gruneisen_parameter": 1.49, "slope_cm-1_per_GPa": 4.4, "kinetic_energy_and_motion": "O 61%, Mg 22%, Al 16%"}, {"frequency_cm-1": 481, "symmetry": "B2", "allowed_in": "Raman and infrared", "gruneisen_parameter": 1.74, "slope_cm-1_per_GPa": 5.2, "kinetic_energy_and_motion": "O 41%, Mg 29%, Al 27%"}, {"frequency_cm-1": 485, "symmetry": "A2", "allowed_in": "Raman", "gruneisen_parameter": 1.19, "slope_cm-1_per_GPa": 3.6, "kinetic_energy_and_motion": "Al 43%, Mg 35%"}, {"frequency_cm-1": 502, "symmetry": "B1", "allowed_in": "Raman and infrared", "gruneisen_parameter": 1.98, "slope_cm-1_per_GPa": 6.2, "kinetic_energy_and_motion": "O 61%, Mg 33%"}, {"frequency_cm-1": 507, "symmetry": "A1", "allowed_in": "Raman and infrared", "gruneisen_parameter": 2.08, "slope_cm-1_per_GPa": 6.5, "kinetic_energy_and_motion": "O 68%, Mg 27%"}, {"frequency_cm-1": 508, "symmetry": "A2", "allowed_in": "Raman", "gruneisen_parameter": 1.73, "slope_cm-1_per_GPa": 5.4, "kinetic_energy_and_motion": "O 79%"}, {"frequency_cm-1": 545, "symmetry": "B1", "allowed_in": "Raman and infrared", "gruneisen_parameter": 0.73, "slope_cm-1_per_GPa": 2.5, "kinetic_energy_and_motion": "Al 58%, O 18%"}, {"frequency_cm-1": 546, "symmetry": "B2", "allowed_in": "Raman and infrared", "gruneisen_parameter": 1.44, "slope_cm-1_per_GPa": 4.9, "kinetic_energy_and_motion": "O 55%, Mg 25%, Al 18%"}, {"frequency_cm-1": 575, "symmetry": "B1", "allowed_in": "Raman and infrared", "gruneisen_parameter": 1.63, "slope_cm-1_per_GPa": 5.8, "kinetic_energy_and_motion": "O 65%, Al 30%; stretches Al–O"}, {"frequency_cm-1": 577, "symmetry": "A2", "allowed_in": "Raman", "gruneisen_parameter": 1.67, "slope_cm-1_per_GPa": 6.0, "kinetic_energy_and_motion": "O 65%, Al 30%; stretches Al–O"}, {"frequency_cm-1": 581, "symmetry": "A1", "allowed_in": "Raman and infrared", "gruneisen_parameter": 1.67, "slope_cm-1_per_GPa": 6.0, "kinetic_energy_and_motion": "N 48%, O 25%"}, {"frequency_cm-1": 591, "symmetry": "B2", "allowed_in": "Raman and infrared", "gruneisen_parameter": 1.46, "slope_cm-1_per_GPa": 5.3, "kinetic_energy_and_motion": "O 55%, Al 41%; stretches Al–O"}, {"frequency_cm-1": 607, "symmetry": "A2", "allowed_in": "Raman", "gruneisen_parameter": 1.3, "slope_cm-1_per_GPa": 4.9, "kinetic_energy_and_motion": "N 72%"}, {"frequency_cm-1": 616, "symmetry": "B1", "allowed_in": "Raman and infrared", "gruneisen_parameter": 1.29, "slope_cm-1_per_GPa": 4.9, "kinetic_energy_and_motion": "N 64%, Al 19%"}, {"frequency_cm-1": 650, "symmetry": "B2", "allowed_in": "Raman and infrared", "gruneisen_parameter": 1.2, "slope_cm-1_per_GPa": 4.8, "kinetic_energy_and_motion": "N 84%"}, {"frequency_cm-1": 655, "symmetry": "A1", "allowed_in": "Raman and infrared", "gruneisen_parameter": 1.24, "slope_cm-1_per_GPa": 5.0, "kinetic_energy_and_motion": "O 36%, N 31%, Al 28%"}, {"frequency_cm-1": 690, "symmetry": "A1", "allowed_in": "Raman and infrared", "gruneisen_parameter": 1.19, "slope_cm-1_per_GPa": 5.1, "kinetic_energy_and_motion": "N 67%, Al 25%; stretches Al–N"}, {"frequency_cm-1": 706, "symmetry": "B1", "allowed_in": "Raman and infrared", "gruneisen_parameter": 1.29, "slope_cm-1_per_GPa": 5.7, "kinetic_energy_and_motion": "N 69%, Al 30%; stretches Al–N"}, {"frequency_cm-1": 715, "symmetry": "A2", "allowed_in": "Raman", "gruneisen_parameter": 1.26, "slope_cm-1_per_GPa": 5.6, "kinetic_energy_and_motion": "N 81%, Al 18%; stretches Al–N"}, {"frequency_cm-1": 724, "symmetry": "A1", "allowed_in": "Raman and infrared", "gruneisen_parameter": 1.29, "slope_cm-1_per_GPa": 5.8, "kinetic_energy_and_motion": "N 76%, Al 18%; stretches Al–N"}, {"frequency_cm-1": 724, "symmetry": "B2", "allowed_in": "Raman and infrared", "gruneisen_parameter": 1.15, "slope_cm-1_per_GPa": 5.2, "kinetic_energy_and_motion": "N 72%, Al 21%; stretches Al–N"}, {"frequency_cm-1": 748, "symmetry": "B1", "allowed_in": "Raman and infrared", "gruneisen_parameter": 1.06, "slope_cm-1_per_GPa": 4.9, "kinetic_energy_and_motion": "N 95%; stretches Al–N"}, {"frequency_cm-1": 748, "symmetry": "A2", "allowed_in": "Raman", "gruneisen_parameter": 1.11, "slope_cm-1_per_GPa": 5.2, "kinetic_energy_and_motion": "N 82%, Al 16%; stretches Al–N"}, {"frequency_cm-1": 771, "symmetry": "B2", "allowed_in": "Raman and infrared", "gruneisen_parameter": 1.04, "slope_cm-1_per_GPa": 5.0, "kinetic_energy_and_motion": "N 81%; stretches Al–N"}], "bulk_modulus_GPa": 161, "percent_change_of_axes_for_1_percent_of_volume": {"a": 0.3, "b": 0.35, "c": 0.36}}, "ground_state": {"method": "r²SCAN", "program": "dft", "energy_above_hull_meV_per_atom": 85, "magnetic_order": "none"}, "notes_on_the_results": {"notes": ["A separate calculation of its harmonic spectrum, by frozen waves, found no imaginary mode at its own wavevectors."]}, "run_times": {"this_property": ["r²SCAN relaxation in a fixed cell, 6 runs (16 atoms, 240 k-points): from 13 s (2 steps) to 30 s (4 steps) on 16 vCPUs (AMD EPYC), summing to 2.1 min.", "r²SCAN DFPT Γ-point phonons with their ground state, 3 runs (16 atoms, 48 k-points): 31 to 39 s each on 16 vCPUs (Intel Xeon), summing to 1.7 min.", "Together these used 61 vCPU-minutes."]}}